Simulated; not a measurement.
{"formula": "Tl2BrCl", "space_group": "P4/mmm", "property": "refractive index and optical absorption", "method": {"name": "r²SCAN+rVV10 by independent particles, moved to HSE06's gap, without excitons, local fields, phonons or spin–orbit coupling", "program": "dft", "known_error": "In our tests on 54 crystals with direct gaps over 1.2 eV, it missed the refractive index measured below the gap by 3% on average, while Abbe numbers were about a quarter too high, and absorption near the edge was often only half the measured."}, "notes": ["If p, d or f levels of Tl form a band edge, spin–orbit coupling mixes them, which can brighten a weak or forbidden transition, though not one that parity forbids, and can shrink the spread between polarisations.", "The onsets share the error of HSE06's gap. In our tests on ten halides of Tl or Pb, HSE06 without spin–orbit coupling missed the measured gap by 0.3 eV on average, either way.", "In our tests on five halides of Tl or Pb, HSE06's gap with the coupling was 0.4 to 1.0 eV narrower than the measured one.", "The remaining notes are on the crystal's structure and ground state.", "Without spin–orbit coupling, the gap in r²SCAN+rVV10 of a halide of Tl or Pb is typically about 10% too narrow.", "With spin–orbit coupling a gap in r²SCAN+rVV10 is usually too narrow, so it needn't be nearer the real one than the gap without."], "caution": "Some of these results are doubtful; see the notes after them.", "values": {"refractive_index_at_long_wavelengths": 2.15, "electronic_permittivity": 4.62, "refractive_index_at_589_nm": 2.27, "refractive_index_at_589_nm_by_polarisation": {"across c": 2.27, "along c": 2.26}, "birefringence_at_long_wavelengths": 0.002, "birefringence_at_589_nm": 0.004, "abbe_number": null, "onset_of_direct_absorption_at_1_per_μm_eV": 2.88, "onset_above_band_gap_eV": 0.18, "onset_of_direct_absorption_at_10_per_μm_eV": 3.85, "direct_absorption_at_589_nm_per_μm": 0, "efficiency_of_an_ideal_solar_cell_0.5_μm_thick_by_direct_absorption_percent": 5.9}, "structure": {"cell": {"a": 4.59, "c": 6.493}, "sites": [["Tl", "1a", 0, 0, 0], ["Tl", "1d", 0.5, 0.5, 0.5], ["Br", "1b", 0, 0, 0.5], ["Cl", "1c", 0.5, 0.5, 0]], "relaxed_in": "r²SCAN+rVV10", "starting_structure": "a calculated one from the Open Quantum Materials Database"}, "ground_state": {"method": "r²SCAN+rVV10", "program": "dft", "energy_above_hull_meV_per_atom": 45, "magnetic_order": "none"}, "notes_on_the_results": {"notes": ["Every transition is moved up by 0.47 eV, which makes the least direct gap 2.70 eV, as in HSE06. That is also its band gap.", "The transition across r²SCAN+rVV10's least direct gap, at R, is weak: its Kane energy 2|p|²/m is 0.26 eV, as a mean over polarisations (0.00 across c and 0.79 along c). The first transition at that point whose mean Kane energy is 1 eV or more lies 0.14 eV higher.", "Some polarisation reaches 1 per μm at 2.87 eV, and at 2.97 eV all of them do, a spread of 0.10 eV. By axis, it is first reached at 2.87 eV across c and 2.97 eV along c.", "Up to 10 eV, the mean ε₂, smoothed by 0.1 eV, has a peak of 9.6 at 5.8 eV.", "The mean index rises by 0.1058 from 656 to 486 nm, for an Abbe number of 12.0, which doesn't count, since the crystal absorbs at or near those wavelengths.", "Sunlight (AM1.5G) offers 4.0 mA/cm² above the band gap of 2.70 eV, of which a film 500 nm thick on a mirror, with no reflection at its front, absorbs 2.7. With only the radiative loss of a perfect absorber with that gap, a film's efficiency would be 5.9%.", "Spin–orbit coupling, which is left out, narrows the least direct gap by 0.25 eV, and may move the onsets by as much.", "The remaining notes are on the crystal's structure and ground state.", "Another structure of this formula, one from Alexandria in space group R-3m, lies 8 meV per atom below the crystal."]}, "run_times": {"this_property": ["HSE06 single point (4 atoms, 64 k-points): 7 s on 16 vCPUs (AMD EPYC).", "r²SCAN+rVV10 single point with independent-particle optics (4 atoms, 108 k-points, 45 bands, k·p interpolation between the k-points): 20 s on 4 vCPUs (Intel Xeon).", "r²SCAN+rVV10 single point with independent-particle optics (4 atoms, 108 k-points, 1 k-point for the optics, 9 empty bands): 8 s on 4 vCPUs (AMD EPYC).", "Together these used 3.7 vCPU-minutes."]}}